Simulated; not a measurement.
{"formula": "NiSb3", "space_group": "Im-3", "property": "optical response and colour of a metal", "method": {"name": "r²SCAN", "program": "dft", "known_error": "In our tests on 21 metals, its reflectance near 633 nm missed the measured one by 4 percentage points in the median, but by 19 to 28 in copper, TiN and AuAl₂, and in an earlier test by 38 in VN."}, "notes": ["The spectrum is that of independent particles, without local fields or spin–orbit coupling. The free electrons' damping isn't calculated, but taken as 0.1 eV. The transitions between bands are smeared by 0.1 eV, and their lifetimes, which would smooth peaks and dips, are left out.", "A reflectance is a flat surface's at normal incidence, and the colour is that of its mirror reflection in daylight. They and ε are means over polarisations. The film is free-standing and has that mean ε, and the sunlight is AM1.5G. The sphere is far smaller than the wavelength, and a value for a range is a mean over photon energy. The dip is the lowest clear local minimum from 390 to 750 nm, and its place is only rough.", "The lowest plasmon is taken as the first energy at which ε₁ rises through zero with an ε₂ under 2, or under 5 if that zero is sharp. The strongest peak of energy loss can lie far higher. Over 8 eV ε₁ often grazes zero, so the plasmon can be many eV wide, and another zero could have counted. Its energy hasn't been tested against measurement."], "structure": {"cell": {"a": 9.187}, "sites": [["Ni", "8c", 0.25, 0.25, 0.25], ["Sb", "24g", 0, 0.1585, 0.3373]], "relaxed_in": "r²SCAN", "starting_structure": "a calculated one from the Materials Project"}, "values": {"unscreened_plasma_energy_of_free_electrons_eV": 3.79, "lowest_plasmon_eV": 16.29, "interband_onset_eV": null, "reflectance_percent": {"450 nm": 54, "550 nm": 57, "633 nm": 60, "650 nm": 61}, "permittivity_at_633_nm": {"ε1": -2.2, "ε2": 26}, "dip_in_reflectance": {"wavelength_nm": 460, "reflectance_percent": 54}, "interband_ε2": {"0.5 eV": 47, "0.75 eV": 23, "1 eV": 13, "1.25 eV": 34, "1.5 eV": 39, "2 eV": 25, "3 eV": 20, "5 eV": 7.7}, "plasmonic_quality_−ε1/ε2_at_633_nm": 0.08, "colour_CIELAB": {"L*": 80, "a*": 0, "b*": 3, "C*": 3}, "sunlight_absorbed_by_an_opaque_piece_percent": 41, "daylight_through_a_10_nm_film_percent": 18, "absorption_of_a_small_sphere_in_water_um2_per_um3": {"400 to 700 nm": 12, "700 to 1350 nm": 3.7}, "mean_interband_ε2_from_800_to_2500_nm": 28}, "ground_state": {"method": "r²SCAN", "program": "dft", "energy_above_hull_meV_per_atom": 15, "magnetic_order": "none"}, "notes_on_the_results": {"notes": ["The mean ε₁ first rises through zero at 0.92 eV, but with an ε₂ of 15 that is too damped to count as a plasmon. The lowest zero that is sharp, or has little loss, is the plasmon at 16.29 eV.", "Up to 8 eV, the mean ε₂ of the transitions between bands has a local peak of 39 at 1.4 eV. It is already over 1 at 0.3 eV, the lowest energy that is looked at, so no onset is given. A clear window, in which it stays under 1 just above the plasmon, is looked for only where the plasmon lies under 5 eV.", "Between 0.5 and 5 eV, a small sphere of it in water absorbs with its most prominent peak at 0.92 eV, where its cross-section for each volume is 6.3 μm² per μm³ and ε is −0.44 + 15i. By 5 eV that cross-section has risen further, to 65. The sphere's plasmon needs ε₁ near −3.5 and a small ε₂."]}, "run_times": {"this_property": ["r²SCAN single point with independent-particle optics (16 atoms, 6×6×6 k-mesh, 128 empty bands): 29 min on 4 vCPUs (AMD EPYC)."]}}